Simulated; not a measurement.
{"formula": "MgNiCo5O12", "space_group": "P1", "property": "altermagnetism and spin splitting", "method": {"name": "r²SCAN+U+rVV10 (U = 2.4 eV on Ni and 2.3 eV on Co)", "program": "dft", "known_error": "Its classing of a given order agreed with a second analysis for all 137 antiferromagnets in our tests, so it is as sure as the calculated order and structure."}, "notes": ["These values belong to the calculated collinear order, which may well not be the real one, and another order would have others.", "The remaining notes are on the crystal's structure and ground state.", "In our tests on oxides, the gap in r²SCAN with a U missed measured ones by 0.5 eV on average, and was about as often too wide as too narrow.", "r²SCAN+U+rVV10 can choose the wrong magnetic order, or give one to a crystal that really has none.", "With a U, an order of the d orbitals can distort a crystal far more than it really does."], "caution": "The crystal's structure or ground state is in some doubt; see the notes after the results.", "values": {"is_altermagnet": false, "largest_spin_moment_within_a_sphere_μB": 1.03}, "structure": {"cell": {"a": 4.819, "b": 4.824, "c": 9.338, "alpha": 85.04, "beta": 80.08, "gamma": 60.05}, "sites": [["Mg", "1a", 0, 0, 0], ["Ni", "1a", 0.5764, 0.003, 0.2605], ["Co", "1a", 0.0924, 0.001, 0.7185], ["Co", "1a", 0.2452, 0.6684, 0.2618], ["Co", "1a", 0.4188, 0.3349, 0.7382], ["Co", "1a", 0.7535, 0.6678, 0.7365], ["Co", "1a", 0.9096, 0.3388, 0.2649], ["O", "1a", 0.0484, 0.3198, 0.8419], ["O", "1a", 0.119, 0.6593, 0.6313], ["O", "1a", 0.2117, 0.3322, 0.3627], ["O", "1a", 0.2709, 0.0078, 0.1528], ["O", "1a", 0.3699, 0.6847, 0.842], ["O", "1a", 0.4642, 0.9987, 0.6328], ["O", "1a", 0.547, 0.6714, 0.3627], ["O", "1a", 0.6261, 0.3247, 0.152], ["O", "1a", 0.7356, 0.9981, 0.8423], ["O", "1a", 0.7798, 0.3465, 0.6322], ["O", "1a", 0.8717, 0.006, 0.3628], ["O", "1a", 0.9435, 0.6799, 0.1522]], "relaxed_in": "r²SCAN+U+rVV10 (U = 2.4 eV on Ni and 2.3 eV on Co)", "starting_structure": "a calculated one from the Materials Project"}, "ground_state": {"method": "r²SCAN+U+rVV10", "program": "dft", "energy_above_hull_meV_per_atom": 139, "magnetic_order": "antiferromagnetic"}, "notes_on_the_results": {"notes": ["In the calculated order, spins are opposed in 2/3 of the Co1–Co4 pairs at 2.79 Å. An element's sites are numbered as they come in the structure. The real crystal's pattern can be another.", "It isn't an altermagnet, since a translation takes one spin's atoms to the other's, which makes the two spins' bands the same at every k-point. None of the orders that were searched is one.", "The remaining notes are on the crystal's structure and ground state.", "The crystal's structure is within 0.1 Å of space group Cm.", "The crystal's relaxation began in space group Cm with 19 atoms in the primitive cell, and didn't keep that symmetry."]}}